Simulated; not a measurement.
{"formula": "Al4B6O15", "space_group": "R3", "property": "point defect", "of": {"defect": "Mg on Al's site", "site": ["Al", "3a", 0, 0, 0]}, "method": {"name": "DD-RSH-CAM supercell at one k-point, with the atoms held where r²SCAN left them after a search in PBEsol, and corrected for its size", "program": "VASP 6.6.1, with our DFT code for the band gap and the permittivities, and pydefect 0.10.1 for the correction", "known_error": "Four deep acceptors' levels were 0.4 to 1.2 eV deeper than measured."}, "notes": ["Charges from +1 to −1 were calculated, in a supercell of 100 atoms whose images lie 10.9 Å apart. There, at one mean-value k-point, away from Γ, VASP relaxed eleven defect structures with PBEsol, and then, with r²SCAN, the best at each charge that the defect held. A relaxation stops, often at its first step in the second functional, once it is predicted to gain under 4 meV more in the first or 8 meV in the second, and that gain is counted. One that runs out of steps may have up to 50 meV left. The size correction (after Kumagai and Oba) uses a static permittivity of 5.2 to 6.0 by axis. Of two sites it is on the one that is lowest at a charge of −1, by 0.14 eV in PBEsol. Its other charges were started only there, and on another site its levels may differ.", "This Mg has no valence electron left to give once the defect's charge is −1, so at +1 the further holes are on the host's atoms. Only the nearest neighbours are listed, so longer bonds may be left out.", "The remaining notes are on the crystal's structure and ground state.", "The gap in r²SCAN is typically 20 to 30% too narrow, by our tests."], "caution": "Some of these results are doubtful; see the notes after them.", "structure": {"cell": {"a": 11.44, "c": 6.48}, "sites": [["Al", "3a", 0, 0, 0], ["Al", "9b", 0.0243, 0.7675, 0.0578], ["B", "9b", 0.185, 0.0422, 0.3136], ["B", "9b", 0.1968, 0.1356, 0.6579], ["O", "9b", 0.0578, 0.155, 0.1805], ["O", "9b", 0.0702, 0.6844, 0.2594], ["O", "9b", 0.1549, 0.1176, 0.8594], ["O", "9b", 0.1622, 0.0274, 0.5254], ["O", "9b", 0.1748, 0.7979, 0.8999]], "relaxed_in": "r²SCAN", "starting_structure": "a calculated one from the Materials Project"}, "values": {"host_band_gap_eV": 10.43, "stable_charges": [1, 0, -1], "further_charges_may_be_stable": true, "transition_levels": [{"charges": "+1/0", "above_valence_band_eV": 0.89, "below_conduction_band_eV": 9.54}, {"charges": "0/-1", "above_valence_band_eV": 2.86, "below_conduction_band_eV": 7.57}]}, "ground_state": {"method": "r²SCAN", "program": "our DFT code", "energy_above_hull_meV_per_atom": 0, "magnetic_order": "none"}, "notes_on_the_results": {"notes": ["VASP then ran DD-RSH-CAM on three of the defect's structures and on the perfect cell, with the atoms held. Those are the states that were stable in r²SCAN or might become so, and the hybrid hasn't tested any other charge. The valence-band top is the perfect cell's highest level, moved by r²SCAN's step from its k-point to the true top, and the gap of 10.4 eV is DD-RSH-CAM's by our DFT code. DD-RSH-CAM's share of exact exchange falls from 100% at short range to 39% at long range, which is the inverse of the crystal's electronic permittivity, and is half way between at 0.3 Å.", "As the Fermi level rises through the gap, the defect's charge goes from +1 to 0, then −1. (+1/0) lies 0.89 eV above the valence-band top and 9.54 eV below the conduction-band bottom. (0/−1) lies 2.86 eV above the valence-band top and 7.57 eV below the conduction-band bottom.", "Counting from the valence-band top, the study from r²SCAN's energies, in HSE06's gap of 7.8 eV, has (0/−1) at 1.89 eV. That puts (0/−1) 5.87 eV below HSE06's conduction-band bottom. That study's energy at a charge of 0 isn't plain r²SCAN's, whose self-interaction tends to spread a carrier. The trapped hole's energy is taken from its orbital, as calculated in the same structure without that carrier.", "At a charge of −1, it has 6 O at 1.94 to 2.09 Å, where Al had 6 O at 1.84 to 1.94 Å. At a charge of 0, with one unpaired electron and 85% of the atoms' spin on one O, it has 6 O at 1.90 to 2.26 Å, where Al had 6 O at 1.84 to 1.94 Å. At a charge of +1, it has 6 O at 1.87 to 2.10 Å, where Al had 6 O at 1.84 to 1.94 Å, and one O atom has moved 1.9 Å off its site, and two O have formed a bond of 1.48 Å.", "At a charge of +1, DD-RSH-CAM leaves a force of 2.0 eV/Å, net of any in the perfect cell, on an atom, so that state might gain up to some tenths of an eV by relaxing. With self-interaction taken out, the study in r²SCAN traps a hole 1.89 eV from the valence-band top, at a charge of 0. Methods can differ by half an eV or more on such a carrier, even on one structure.", "No starting structure put a second hole into the first one's distortion, so a state with two may lie lower than any here, which would deepen its level or add one.", "In the study in r²SCAN, the last hole at a charge of +1 is bound hardly more deeply, if at all, than one that traps itself in the perfect crystal, which gains 0.89 eV with its self-interaction avoided. So it may belong or pass to the host, and that charge may not be stable. In our tests on nine oxides of Zn, Cd or main-group metals, DD-RSH-CAM's gap was always wider than the measured one, by 0.7 eV on average. So this gap may be too wide, and levels may lie nearer one edge or both than is given."]}, "run_times": {"this_property": ["Our DFT code, r²SCAN DFPT permittivity and Born charges with their ground state (25 atoms, 54 k-points, further k-points of its own for the field's response): 9 s on 16 vCPUs (AMD EPYC).", "Our DFT code, RPA@r²SCAN dielectric matrix at one q-point with its ground state (25 atoms, 2 k-points, 1,021 empty bands, 150 eV screening cutoff): 19 s on 16 vCPUs (AMD EPYC).", "Our DFT code, DD-RSH-CAM single point (25 atoms, 3×3×3 k-mesh): 38 s on 16 vCPUs (AMD EPYC).", "Our DFT code, r²SCAN single point (25 atoms, 54 k-points): 15 s on 4 vCPUs (AMD EPYC).", "Our DFT code, HSE06 single point (25 atoms, 3×3×3 k-mesh): 25 s on 16 vCPUs (AMD EPYC).", "Our DFT code, r²SCAN single point with band energies (25 atoms, 80 k-points, bands at 4 k-points): 16 s on 4 vCPUs (AMD EPYC).", "Our DFT code, r²SCAN DFPT Γ-point phonons, permittivity and Born charges with their ground state (25 atoms, 54 k-points, further k-points of its own for the field's response): 46 s on 16 vCPUs (AMD EPYC).", "pydefect, finite-size charge corrections, 20 runs: 2 to 3 s each on 4 vCPUs, summing to 46 s.", "Its runs, timed or not, include those on the perfect crystal, and the semilocal search for the defect's structures."]}}